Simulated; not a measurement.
{"formula": "MnNi2AuN", "space_group": "P4/mmm", "property": "magnetocrystalline anisotropy and orbital moments", "method": {"name": "r²SCAN with spin–orbit coupling, in the projected form, by second variation, summed by tetrahedra", "program": "dft", "known_error": "On 20 ferromagnetic metals in our tests, given their measured structures and orders, it had the measured easy direction for 16 and the anisotropy constant within a factor of two for 10, but another order can reverse its sign. r²SCAN has no unique form for spins that can tilt. On 60 random magnets with small cells, in the DFT code but with smearing, older PAW data and coarser k-meshes, the spin–orbit part in its multicollinear form, which we trust less, differed from the projected form's by a median of 21%, and had the other sign for 6. In the projected form, second variation came within 10% of self-consistent runs for 56 of the 58 of those that had both."}, "notes": ["With so heavy an element, second variation can be a third off a self-consistent result.", "The anisotropy is for 0 K, and includes the dipolar energy. We haven't tested the orbital moments against measurements.", "The remaining notes are on the crystal's structure and ground state.", "r²SCAN can give a metal moments that are too large, or that the real one lacks, and can choose the wrong order."], "structure": {"cell": {"a": 3.844, "c": 3.924}, "sites": [["Mn", "1a", 0, 0, 0], ["Ni", "2e", 0, 0.5, 0.5], ["Au", "1c", 0.5, 0.5, 0], ["N", "1b", 0, 0, 0.5]], "relaxed_in": "r²SCAN", "starting_structure": "a calculated one from the Open Quantum Materials Database"}, "values": {"anisotropy_constant_MJ_per_m3": 2.12, "anisotropy_energy_meV_per_magnetic_atom": 0.77, "easy_axis": "a", "hard_axis": "c", "direction_is_clear_of_the_k_point_error": true, "orbital_moments_μB": {"spins along a": {"Ni": 0.032}, "spins along b": {"Ni": 0.014}}}, "ground_state": {"method": "r²SCAN", "program": "dft", "energy_above_hull_meV_per_atom": 0, "magnetic_order": "antiferromagnetic"}, "notes_on_the_results": {"notes": ["In the calculated order, spins are opposed in half of the Mn–Mn pairs at 3.84 Å and in none at 3.92 Å. The real crystal's pattern can be another.", "Spin–orbit coupling is added to the collinear state by second variation. In r²SCAN the spin moments within atomic spheres are Mn ±3.29; Ni ±0.26 and 0.00; N ±0.07 μB.", "The easiest direction is a. Spins along b cost 0.77 meV per magnetic atom more, and along c, the hardest, 0.95. The barrier between the first two is K = 2.12 MJ/m³, to within about 0.07 from the k-points and how they are summed. The order has less symmetry than the crystal, and this is for the domain whose spins are reversed by the shortest step along b and kept by that along a.", "In meV per magnetic atom, the energy along b less that along a is made of +0.63 from spin–orbit coupling in second variation with smearing, +0.03 from removing the smearing and +0.11 from the dipolar fields between the atoms (without a sample's shape). Half the change in each element's spin–orbit energy is Mn +0.00, Ni +0.13, Au +0.46, N +0.00. That splits what two elements cause together equally between them, and would add up to the first part if second order were exact.", "Orbital moments are means over a site's atoms, projected on orthogonalised (Löwdin) atomic orbitals, in second variation, and positive where parallel to the atom's spin.", "The dipolar part is summed over the spin density of the run without spin–orbit coupling. It leaves out each atom's field on itself, taking an atom to be all the points that lie nearest to it.", "In its projected form, r²SCAN sees the spin density only along the direction that is being tested, so a tilt of the spins away from that direction has no exchange field.", "The finest k-mesh has 3,920 points. The directions' energies are summed on it by tetrahedra, which have no smearing but converge more slowly with the k-mesh. The density, the spin and orbital moments and the elements' shares have a Gaussian smearing of 0.1 eV. The PAW data and the cutoff, of 561 eV, are the defaults of the DFT code."]}, "run_times": {"this_property": ["r²SCAN single point (10 atoms, 490 k-points, spin-polarised): 42 s on 8 vCPUs (Intel Xeon).", "NumPy and SciPy, dipolar sum over the spin density: 5 s on 8 vCPUs (Intel Xeon).", "r²SCAN single point with force-theorem magnetic anisotropy, continued from the converged state (10 atoms, 490 k-points, 3,920-point k-mesh for the non-self-consistent bands, spin-polarised): 5.5 min on 8 vCPUs (Intel Xeon).", "Together these used 51 vCPU-minutes."]}}